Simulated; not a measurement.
{"what": "Modifying a surface, as before an etch: added O, on bare Ge(111), with adatoms and rest atoms (2×2)", "coverage": "3 O atoms in the cell, which is 1.8 per nm², or 1/4 for each (1×1) cell of the unreconstructed face", "series": "The coverage changes, through 1, 3, 6, 12, 18, 24 and 36 in the cell.", "method": "Plane-wave PAW DFT in our DFT code, with a smooth cutoff centred on 570 eV, a Γ-centred 3×3 mesh, a dipole correction, and Gaussian smearing of 0.02 eV, extrapolated to zero. Slabs and gases were relaxed in r²SCAN+rVV10. RPBE, rev-vdW-DF2 and HSE06 are single points on the r²SCAN+rVV10 structures and lattice, and of those only rev-vdW-DF2 has dispersion. The cell keeps the untreated lattice, so a modified layer can be strained. Energies have no zero-point, thermal or spin–orbit terms, and none is a barrier. Each slab's energy had a search for lower electronic states, spin-polarised ones included (a lighter one in HSE06). Each gas is the lowest of a few shapes, in each functional's own lowest spin, which needn't be the measured ground state.", "starting_surface": "Ge₇₅H₁₂, over 166.3 Å². The slab was cut from the bulk crystal, with 3 bilayers, adatoms on T4 sites and an H-capped back. The lowest bilayer and its H are held. The (2×2) pattern is a model of the real face's larger c(2×8) reconstruction.", "search": "Basin hopping with short anneals, on the learned potentials PET-MAD-XS and PET-MAD-S (1.6), which have no spin, tried 5,819 structures, with the added atoms on the surface, in its bonds and beneath it. The surface's own atoms could move, but none was added or lost. A structure didn't count if a molecule had come off, if two like added atoms had bonded, if one lay among the held atoms, or if it stood over 6 Å above the starting top. DFT calculated 15 of them and relaxed 13, with PET-MAD-S choosing the optimiser's steps. The lowest in this cell needn't be the real surface's form, nor one that it can reach.", "known_errors": "This kind's check against measurements passed for structures, and missed for energies and levels. In r²SCAN+rVV10, 25 bond lengths of adatoms on metals, Si and Ge were off by a mean 1.3% (0.03 Å), and the commonest site was right in all 30 layers, though for I on Ni(100) the lowest structure was a rebuilt one, and not the measured overlayer. It overbound H, O, Cl and I on metals by a mean 12% of the bond to the free atom (0.41 eV in 14 cases, against a mark of 8%), and by 28% in the four with a halogen. On those 14, rev-vdW-DF2 erred by 12% and RPBE by 5%. They take the lowest calculated coverage, which can be below the measured one. In r²SCAN+rVV10, eight changes of a work function, ionisation energy or electron affinity were off by a mean 38% (0.51 eV, against a mark of 25%), and 11 of 12 measured signs were right. The largest error was 87% (2.6 eV), for O on diamond, where the search found a rebuilt layer that the real surface needn't have. No binding energy was checked on a semiconductor. Against nine measured enthalpies of reactions among main-group gases, the bare electronic energies were off by a mean 2% (0.16 eV) in r²SCAN+rVV10, 8% in RPBE, 5% in rev-vdW-DF2 and 2% in HSE06. Against four of tungsten's fluorides, which also lack spin–orbit coupling, r²SCAN+rVV10 overbound by a mean 7% (0.9 eV). Removal energies haven't been checked against measurements, and aren't etch rates. They can jump by several eV between coverages, with how well the hole heals. Of about 1,600 whose remaining atoms another calculation also reached, a fifth were over 10% lower with the rest in its lowest known form. RPBE's removal energies can be far below the others'. In one test each on Si, TiN and HfO₂, relaxing the slabs in RPBE at its own volume raised them by 1, 5 and 19% (up to 0.65 eV), which closed under a fifth of that difference. A second search, twice as hard and from another seed, ended over 0.05 eV a cell above or below the first in 3 of 78 plain overlayers, and in 33 of 76 rebuilt layers. Those 33 differed by a median 3% of the mean reaction energy (0.04 eV), and four by over 10%. On the same structures and one k-point, VASP differed from our DFT code by a mean 0.7% in both 173 reaction energies (0.01 eV) and 100 removal energies (0.03 eV). Lower structures can still have been missed. A rebuilt layer's shift of levels depends on the structure that its search ended in, which all the methods share. In 76 such layers a second search moved it by a mean 22% (0.24 eV) in r²SCAN+rVV10, and by up to 2 eV, with a change of sign. It moved 78 plain overlayers' shifts by a mean 4%, and seven of those by 0.05 to 0.5 eV.", "lowest_structure_in_r²SCAN+rVV10": "Back bonds broken in the cell: 7. Added atoms that lie beneath a neighbour: 2. Atoms other than H, N, O, S and halogens that lie over 1.2 Å from the starting places that they best match: 2 Ge (up to 4.1 Å). New bonds among the surface's own atoms: 3 Ge–Ge.", "reaction_energies_eV (negative is downhill)": [{"reaction": "1/2 O₂(g) → O(surface)", "mean_from_the_starting_surface": {"r²SCAN+rVV10": -2.65, "RPBE": -2.23, "rev-vdW-DF2": -2.55, "HSE06": -2.51}, "methods_on_its_sign": "they agree", "mean_from_1_to_3_in_the_cell": {"r²SCAN+rVV10": -2.66, "RPBE": -2.24, "rev-vdW-DF2": -2.56, "HSE06": -2.53}}, {"reaction": "O(g) → O(surface)", "mean_from_the_starting_surface": {"r²SCAN+rVV10": -5.49, "RPBE": -5.12, "rev-vdW-DF2": -5.63, "HSE06": -5.23}, "methods_on_its_sign": "they agree"}, {"reaction": "H₂O(g) → O(surface) + H₂(g)", "mean_from_the_starting_surface": {"r²SCAN+rVV10": -0.17, "RPBE": 0.13, "rev-vdW-DF2": -0.13, "HSE06": 0.1}, "methods_on_its_sign": "they disagree, though the two with dispersion agree"}], "taking_off_an_atom": {"about": "The energy to take one atom of the surface into the gas, alone or with ligands from within 5 Å. PET-MAD-S ranked up to 12 unlike atoms that have enough within that reach, mostly with only their own and the nearest others, and DFT relaxed what the easiest of those left behind. That had no further search, so each value is an upper bound on its reaction's energy in this cell. A lone atom was taken from a modified site. Bonds and moves are net changes, since a like atom can drop into the hole. Only these products were tried.", "from_this_surface": [{"leaves_as": "Ge(g)", "its_unpaired_electrons_in_r²SCAN+rVV10": 2, "energy_eV": {"r²SCAN+rVV10": 5.84, "RPBE": 4.9, "rev-vdW-DF2": 5.48, "HSE06": 5.59}, "methods_on_the_sign": "they agree", "bonds_cut": {"Ge–Ge": 3, "Ge–O": 1}, "atoms_tried": 5, "largest_move_of_the_rest_Å": 0.89, "doubts": ["Some of these results are doubtful; see the notes after them."], "notes_on_the_results": {"doubts": ["It has little or no gap in r²SCAN+rVV10, and the mesh was chosen for a slab with one."]}}, {"leaves_as": "GeO(g)", "its_unpaired_electrons_in_r²SCAN+rVV10": 0, "energy_eV": {"r²SCAN+rVV10": 3.07, "RPBE": 1.99, "rev-vdW-DF2": 2.49, "HSE06": 2.78}, "methods_on_the_sign": "they agree", "bonds_cut": {"Ge–Ge": 3, "Ge–O": 1}, "its_ligands": "It had 1 of its 1 ligand already.", "atoms_tried": 12, "largest_move_of_the_rest_Å": 0.62, "doubts": ["Some of these results are doubtful; see the notes after them."], "notes_on_the_results": {"doubts": ["It has little or no gap in r²SCAN+rVV10, and the mesh was chosen for a slab with one."]}}], "from_the_starting_surface": [{"leaves_as": "Ge(g)", "its_unpaired_electrons_in_r²SCAN+rVV10": 2, "energy_eV": {"r²SCAN+rVV10": 4.41, "RPBE": 3.93, "rev-vdW-DF2": 4.42, "HSE06": 4.14}, "methods_on_the_sign": "they agree", "bonds_cut": {"Ge–Ge": 4}, "atoms_tried": 5, "largest_move_of_the_rest_Å": 0.51}]}, "the_modified_layer": {"about": "All in r²SCAN+rVV10, as means over each group. For the surface's own atoms, two numbers are the values before and after the modification. Bonds are judged by distance. A back bond joins two of the starting surface's atoms, other than H and terminal groups, and counts as broken once it's 25% longer or another atom has gone into it. ICOHP (more negative for a stronger covalent bond, and not a bond energy) and the bond order ICOBI come from our DFT code's own, still provisional projection, and compare only between bonds of the same elements. Bader's charges are left out where their basins are in doubt. Löwdin's depend on the projection, and show only trends.", "added_atoms": [{"atoms": "2 O, bonded to 2 Ge, with at least one of those over 0.6 Å above it", "height_over_those_Å": 0.44, "Bader_charge_e": -1.27, "Löwdin_charge_e": -0.73, "O–Ge": {"length_Å": 1.806, "ICOHP_eV": -6.96, "ICOBI": 0.83}}, {"atoms": "1 O, bonded to 2 Ge", "height_over_those_Å": 0.84, "Bader_charge_e": -1.23, "Löwdin_charge_e": -0.71, "O–Ge": {"length_Å": 1.818, "ICOHP_eV": -6.83, "ICOBI": 0.81}}], "lowest_and_highest_added_atom_over_the_starting_top_Å": [0.19, 0.35], "mean_distance_to_the_nearest_like_added_atom_Å": {"O": 4.03}, "the_surface's_atoms": [{"atoms": "4 Ge, bonded to 1 O of the added atoms", "rise_Å": -0.11, "Bader_charge_e": [0.03, 0.68], "change_of_Löwdin_charge_e": 0.49, "back_bonds_an_atom": {"before": 3.8, "kept": 3.0, "broken": 0.8}, "kept_back_bonds": {"to": "Ge", "length_Å": [2.523, 2.518], "ICOHP_eV": [-4.4, -4.53], "ICOBI": [0.806, 0.768]}}, {"atoms": "1 Ge, bonded to 2 O of the added atoms", "rise_Å": 1.19, "Bader_charge_e": [0.14, 1.24], "change_of_Löwdin_charge_e": 0.67, "back_bonds_an_atom": {"before": 4.0, "kept": 1.0, "broken": 3.0}, "kept_back_bonds": {"to": "Ge", "length_Å": [2.634, 3.183], "ICOHP_eV": [-3.59, -1.27], "ICOBI": [0.764, 0.266]}}], "broken_back_bonds_in_the_cell": 7}, "levels_eV": {"about": "The edges are the highest filled and lowest empty levels on the mesh, from the vacuum over the top face. The whole slab's are often states of its untreated back, so the upper half's take only levels with a third or more of their weight above about the starting slab's middle, and can jump by 1 eV or more as a level crosses that share. They are a thin slab's, which may be surface states, and aren't the bulk's ionisation energy or electron affinity.", "edges": {"r²SCAN+rVV10": {"before": {"whole_slab": [-4.66, -4.32], "upper_half": [-4.66, -4.32]}, "after": {"whole_slab": [-4.89, -4.72], "upper_half": [-4.89, -4.72]}}, "HSE06": {"before": {"whole_slab": [-4.73, -4.1], "upper_half": [-4.73, -4.1]}, "after": {"whole_slab": [-4.99, -4.51], "upper_half": [-4.99, -4.51]}}}, "rise_of_the_vacuum_level_over_the_held_atoms'_potential": {"r²SCAN+rVV10": 0.23, "RPBE": 0.23, "rev-vdW-DF2": 0.24, "HSE06": 0.25}}, "other_structures": {"others_that_r²SCAN+rVV10_relaxed_to_within_0.01_to_0.2_eV_a_cell": 5, "some_with_other_sites_or_bonds (which needn't be the next lowest)": [{"r²SCAN+rVV10_energy_above_this_one_eV_a_cell": 0.08, "added_atoms": "2 O bonded to 2 Ge, with at least one of those over 0.6 Å above it; 1 O bonded to 2 Ge. Broken bonds of the surface's own: 5."}, {"r²SCAN+rVV10_energy_above_this_one_eV_a_cell": 0.12, "added_atoms": "2 O bonded to 2 Ge, with at least one of those over 0.6 Å above it; 1 O bonded to 2 Ge. Broken bonds of the surface's own: 4."}, {"r²SCAN+rVV10_energy_above_this_one_eV_a_cell": 0.14, "added_atoms": "3 O bonded to 2 Ge. Broken bonds of the surface's own: 3."}]}, "structure": {"about": "Relaxed in r²SCAN+rVV10, in Cartesian Å, and without its 60 deepest atoms.", "cell": [[13.856, 0.0, 0.0], [-6.928, 12.0, 0.0], [0.0, 0.0, 30.0]], "added": ["O -4.05 10.13 12.55", "O -6.57 11.57 12.55", "O 3.08 5.25 12.39"], "others": ["Ge -5.65 10.23 13.39", "Ge 2.18 3.68 12.34", "Ge 9.25 4.07 12.21", "Ge -0.05 12.00 11.46", "Ge -0.04 8.09 11.46", "Ge 6.96 8.10 11.37", "Ge -3.51 10.04 10.84", "Ge -6.85 11.94 10.82", "Ge 10.35 2.19 10.79", "Ge 0.14 4.10 10.78", "Ge 3.48 5.97 10.76", "Ge 7.11 4.05 10.76", "Ge 10.36 5.95 10.75", "Ge 3.51 2.17 10.66", "Ge 3.46 10.09 10.41", "Ge -1.08 10.04 10.28", "Ge 5.91 6.15 10.25", "Ge -1.07 6.19 10.24", "Ge -1.10 2.04 10.23", "Ge 9.05 0.13 10.23", "Ge 2.15 8.02 10.22", "Ge 5.94 1.94 10.22", "Ge 9.11 8.01 10.11", "Ge 5.86 9.91 10.05", "Ge 2.36 0.09 9.97", "Ge 2.34 4.11 9.65", "Ge 9.30 4.06 9.60"]}, "run_times": ["r²SCAN+rVV10 relaxation of the starting surface in our DFT code, with other functionals' single points (87 atoms): 3,707 s on 16 vCPUs (Intel Xeon Platinum 8375C).", "r²SCAN+rVV10 relaxations of a gas in our DFT code, with other functionals' single points, 6 runs (1 to 3 atoms): 29 to 800 s each on 8 vCPUs (AMD EPYC).", "relaxations with the treatment undone, on the learned potential PET-MAD-S (1.6): 28 s on 16 vCPUs (AMD EPYC 9755).", "r²SCAN+rVV10 relaxations of the surfaces that products leave behind, in our DFT code, with other functionals' single points (86 atoms): 8,936 s on 32 vCPUs (AMD EPYC 9755).", "HSE06 single points in our DFT code, from r²SCAN+rVV10's states, 2 runs (87 to 90 atoms): 128 to 233 s each on one H100.", "basin hopping on the learned potentials PET-MAD-XS and PET-MAD-S (1.6), 2 runs (90 atoms): 822 to 1,113 s each on 16 vCPUs (AMD EPYC).", "r²SCAN+rVV10 relaxations of a coverage's candidates in our DFT code, with other functionals' single points (90 atoms): 10,915 s on 32 vCPUs (Intel Xeon 6975P-C).", "r²SCAN+rVV10 relaxations of the surfaces that products leave behind, in our DFT code, with other functionals' single points (89 atoms): 5,912 s on 60 vCPUs (AMD EPYC)."]}